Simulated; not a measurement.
{"formula": "TlMnCl3", "space_group": "Pm-3m", "property": "effective masses", "method": {"name": "r²SCAN+U+rVV10 without spin–orbit coupling or phonons, as the bare bands' conductivity masses, averaged over each edge's carriers at 300 K", "program": "The DFT code and BoltzTraP2 26.3.1", "known_error": "We have no test on magnets, whose masses depend strongly on the functional and the U."}, "notes": ["The distance to the next band is the least at one k-point, among the states within 0.1 eV of the edge.", "Spin–orbit coupling on its heavy atoms can change the masses markedly.", "Spin–orbit coupling splits a degenerate valence top, and in our tests on nine cubic crystals made the holes' density-of-states mass 1.8 times lighter.", "The moments are held in their order, which a real crystal may have lost at 300 K. Another order, even of nearly the same energy, can halve or double a heavy mass.", "These masses can depend strongly on the U, and with the same U two codes differed by a quarter in one of our tests. Real carriers in such a crystal may hop as small polarons, which are left out.", "The remaining notes are on the crystal's structure and ground state.", "A real form can lie above another if it is made at high pressure or temperature. DFT can also misrank two forms, as r²SCAN puts rutile above anatase, and hcp Co above bcc.", "In our tests on five chlorides and bromides, the gap in r²SCAN with a U was up to 1.5 eV too narrow.", "With spin–orbit coupling a gap in r²SCAN+U+rVV10 is usually too narrow, so it needn't be nearer the real one than the gap without.", "r²SCAN+U+rVV10 can choose the wrong magnetic order, or give one to a crystal that really has none."], "caution": "The crystal's structure or ground state is in some doubt; see the notes after the results.", "values": {"electron_mass_mₑ": 0.44, "electron_density_of_states_mass_mₑ": 0.92, "effective_density_of_conduction_states_at_300_K_per_cm3": 2.2e+19, "distance_to_the_next_conduction_band_of_its_spin_eV": 0.43, "hole_mass_mₑ": 2.8, "hole_density_of_states_mass_mₑ": 13, "effective_density_of_valence_states_at_300_K_per_cm3": 1.2e+21, "distance_to_the_next_valence_band_of_its_spin_eV": 0.0}, "structure": {"cell": {"a": 4.989}, "sites": [["Tl", "1a", 0, 0, 0], ["Mn", "1b", 0.5, 0.5, 0.5], ["Cl", "3c", 0, 0.5, 0.5]], "relaxed_in": "r²SCAN+U+rVV10 (U = 1.7 eV on Mn)", "starting_structure": "a calculated one from the Materials Project"}, "ground_state": {"method": "r²SCAN+U+rVV10", "program": "dft", "energy_above_hull_meV_per_atom": 16, "magnetic_order": "antiferromagnetic"}, "notes_on_the_results": {"notes": ["Two bands of one spin meet at the valence top.", "The magnetic cell is twice as large as the crystal's primitive cell. That folds the bands, so the next band can be the same one, brought from another wavevector.", "The remaining notes are on the crystal's structure and ground state.", "The crystal lies 16 meV per atom above another structure of this formula, one from the Materials Project in space group Pnma."]}, "run_times": {"this_property": ["r²SCAN+U+rVV10 single point with band energies, 6 runs (10 atoms, 6×6×6 k-mesh, spin-polarised): from 7 s (bands at 16 k-points) to 35 s (bands at 320 k-points) on 16 vCPUs (AMD EPYC), summing to 1.7 min.", "r²SCAN+U+rVV10 single point with band energies (10 atoms, 6×6×6 k-mesh, bands at 1 k-point, spin-polarised): 12 s on 4 vCPUs (AMD EPYC).", "BoltzTraP2, band interpolation and Boltzmann transport (10 atoms, 8 bands, 379 irreducible k-points): 10 s on 4 vCPUs (AMD EPYC).", "Together these used 29 vCPU-minutes."]}}